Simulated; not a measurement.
{"formula": "CaC2", "space_group": "I4/mmm", "property": "point defect", "of": {"defect": "B on C's site"}, "method": {"name": "r²SCAN supercell at one k-point, searched from several starting structures in PBEsol, corrected for its size, and set against HSE06's band edges", "program": "VASP 6.6.1, with our DFT code for the band edges and the permittivity, and pydefect 0.10.1 for the correction", "known_error": "Twenty-four acceptors' levels were 0.26 eV from measured ones on average, and mostly too deep; formation energies were 0.5 eV off for Schottky and Frenkel pairs, nearly all in halides, and a like calculation of neutral oxygen vacancies was 0.8 eV off."}, "notes": ["Charges from +1 to −1 were calculated, in a supercell of 48 atoms whose images lie 10.0 Å apart. There, at one mean-value k-point, away from Γ, VASP relaxed ten defect structures with PBEsol, and then, with r²SCAN, the best at each charge that the defect held. A relaxation stops, often at its first step in the second functional, once it is predicted to gain under 4 meV more in the first or 8 meV in the second, and that gain is counted. One that runs out of steps may have up to 50 meV left. The size correction (after Kumagai and Oba) uses a static permittivity of 7.4 to 10.3 by axis.", "The remaining notes are on the crystal's structure and ground state.", "The gap in r²SCAN is typically 20 to 30% too narrow, by our tests."], "caution": "Some of these results are doubtful; see the notes after them.", "structure": {"cell": {"a": 3.866, "c": 6.393}, "sites": [["Ca", "2a", 0, 0, 0], ["C", "4e", 0, 0, 0.4021]], "relaxed_in": "r²SCAN", "starting_structure": "a calculated one from the Materials Project"}, "values": {"host_band_gap_eV": 2.61, "stable_charges": [1, 0], "transition_levels": [{"charges": "+1/0", "above_valence_band_eV": 2.54, "below_conduction_band_eV": 0.07, "kind": "shallow donor"}], "formation_energy_with_fermi_level_at_valence_band_top_eV": {"+1": -1.44, "0": 1.1}, "formation_energy_with_fermi_level_in_mid_gap_eV": -0.14, "growth_for_these_energies": {"favours_the_defect": "most", "chemical_potentials_from_elements_at_0_K_eV": {"B": -0.84, "C": 0.0}, "in_equilibrium_with": ["the phases into which the crystal would decompose, in its place", "elemental C", "solid Ca₂C₃ from our own calculations", "solid CaBC₅ from our own calculations"]}}, "ground_state": {"method": "r²SCAN", "program": "our DFT code", "energy_above_hull_meV_per_atom": 94, "magnetic_order": "none"}, "notes_on_the_results": {"notes": ["Aligned by the mean electrostatic potential, HSE06's valence-band top lies 0.65 eV below r²SCAN's, and its conduction-band bottom 0.29 eV above r²SCAN's, whose gap is 1.67 eV with the supercell's settings. Unless it is said below, a deep level stays put while those edges move, so its depth changes by that edge's shift.", "The level (+1/0) is shallow: no deeper state of its electron was found by a search that began in PBEsol, and a hydrogen-like model with a calculated band mass of 0.45 free-electron masses binds it by roughly 0.072 eV.", "At a charge of +1, it has 2 C at 1.37 to 1.49 Å, where C had 1 C at 1.25 Å, and lies 0.9 Å off the site, and 2 C atoms have moved 0.8 to 1.0 Å towards the defect's site.", "These energies put the crystal 94 meV per atom above its competing phases of other formulas, so it is taken as level with them, which narrows the chemical potentials' range or fixes them.", "With the Fermi level at the valence-band top, the formation energy is 5.15 eV at a charge of −1. By these runs that charge is never stable, and in a larger cell the defect may not keep it.", "With the Fermi level less than 1.44 eV above the valence-band top its energy is below zero, so it would form until it had pushed the Fermi level back. No growth is in equilibrium with so unstable a crystal. Its own atoms' chemical potentials are on average 0.09 eV higher than those that are used, and one element's may be many times that, which would shift the formation energies, but not the levels.", "Only the nearest neighbours are listed, so longer bonds may be left out. HSE06 often makes so wide a gap too narrow, by a few tenths of an eV or, in the widest, by over 2 eV, so levels may lie further from one edge or both than is given, and one just inside the true gap may be missed. The edges' error also passes into the formation energies of charged states, and of those with a shallow or localised carrier.", "Another form of this crystal is 4 meV per atom lower, so this one may be unstable to a distortion that this supercell can't hold."]}, "run_times": {"this_property": ["Our DFT code, r²SCAN single point (3 atoms, 200 k-points): 4 s on 4 vCPUs (AMD EPYC).", "Our DFT code, HSE06 single point with band energies (3 atoms, 6×6×6 k-mesh, bands at 3 k-points): 11 s on 16 vCPUs (AMD EPYC).", "Our DFT code, r²SCAN single point with band energies (3 atoms, 432 k-points, bands at 4 k-points): 4 s on 4 vCPUs (AMD EPYC).", "Our DFT code, r²SCAN DFPT Γ-point phonons, permittivity and Born charges with their ground state (3 atoms, 7×7×7 k-mesh, further k-points of its own for the field's response): 14 s on 4 vCPUs (AMD EPYC).", "pydefect, finite-size charge corrections, 9 runs: 2 to 3 s each on 4 vCPUs (AMD EPYC), summing to 25 s.", "Its runs, timed or not, include those on the perfect crystal, and any on an element, but not those behind its hull of competing phases."]}}